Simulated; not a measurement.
{"formula": "La4O4SeS2", "space_group": "Amm2", "property": "effective masses", "method": {"name": "r²SCAN without spin–orbit coupling or phonons, as the bare bands' conductivity masses, averaged over each edge's carriers at 300 K", "program": "The DFT code and BoltzTraP2 26.3.1", "known_error": "In our tests against HSE06 with spin–orbit coupling, r²SCAN's mean masses were 8% off for the electrons of 12 semiconductors and 13% off for the holes of nine, which were mostly too light."}, "notes": ["A carrier's mass is the harmonic mean over directions.", "The distance to the next band is the least at one k-point, among the states within 0.1 eV of the edge.", "Coordinates of k are in the reciprocal axes of the conventional cell.", "The remaining notes are on the crystal's structure and ground state.", "The gap in r²SCAN is typically 20 to 30% too narrow, by our tests."], "values": {"electron_mass_mₑ": 0.46, "electron_masses_by_direction_mₑ": {"along a": 0.18, "along b": 2.0, "along c": 2.8}, "electron_density_of_states_mass_mₑ": 0.91, "effective_density_of_conduction_states_at_300_K_per_cm3": 2.2e+19, "conduction_bottom_at": "zone-boundary point k = (0.5, 0, 0)", "distance_to_the_next_conduction_band_eV": 0.53, "hole_mass_mₑ": 1.2, "hole_masses_by_direction_mₑ": {"along b": 0.61, "along a": 2.0, "along c": 3.6}, "hole_density_of_states_mass_mₑ": 1.6, "effective_density_of_valence_states_at_300_K_per_cm3": 5.1e+19, "valence_top_at": "zone-boundary point k = (0.5, 0, 0)", "distance_to_the_next_valence_band_eV": 0.13}, "structure": {"cell": {"a": 8.531, "b": 4.068, "c": 13.026}, "sites": [["La", "2a", 0, 0, 0], ["La", "2b", 0.5, 0, 0.011], ["La", "4c", 0.2392, 0, 0.6866], ["O", "2a", 0, 0, 0.5892], ["O", "2b", 0.5, 0, 0.6118], ["O", "4c", 0.246, 0, 0.0866], ["Se", "2a", 0, 0, 0.3113], ["S", "4c", 0.3735, 0, 0.3504]], "relaxed_in": "r²SCAN", "starting_structure": "a calculated one, made by putting other elements into a structure from the Materials Project or the Crystallography Open Database and relaxing it with the learned potential PET-OMat"}, "ground_state": {"method": "r²SCAN", "program": "dft", "energy_above_hull_meV_per_atom": 2, "magnetic_order": "none"}, "run_times": {"this_property": ["r²SCAN single point with band energies (11 atoms, 48 k-points, bands at 56 k-points): 34 s on 4 vCPUs (AMD EPYC).", "r²SCAN single point with band energies, 5 runs (11 atoms, 48 k-points): from 18 s (bands at 175 k-points) to 22 s (bands at 320 k-points) on 16 vCPUs (AMD EPYC), summing to 1.7 min.", "BoltzTraP2, band interpolation and Boltzmann transport (11 atoms, 5 bands, 598 irreducible k-points): 26 s on 4 vCPUs (Intel Xeon).", "Together these used 31 vCPU-minutes."]}}